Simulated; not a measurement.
{"formula": "CaLaAgGe", "space_group": "F-43m", "property": "optical response and colour of a metal", "method": {"name": "r²SCAN", "program": "dft", "known_error": "In our tests on 21 metals, its reflectance near 633 nm missed the measured one by 4 percentage points in the median, but by 19 to 28 in copper, TiN and AuAl₂, and in an earlier test by 38 in VN."}, "notes": ["The spectrum is that of independent particles, without local fields or spin–orbit coupling. The free electrons' damping isn't calculated, but taken as 0.1 eV. The transitions between bands are smeared by 0.1 eV, and their lifetimes, which would smooth peaks and dips, are left out.", "A reflectance is a flat surface's at normal incidence, and the colour is that of its mirror reflection in daylight. They and ε are means over polarisations. The film is free-standing and has that mean ε, and the sunlight is AM1.5G. The sphere is far smaller than the wavelength, and a value for a range is a mean over photon energy. The dip is the lowest clear local minimum from 390 to 750 nm, and its place is only rough.", "r²SCAN puts the filled d bands of Ag too high, so any transitions from them begin too low, in a true metal by some tenths of an eV. r²SCAN misplaces the f levels of La, so the transitions from or to them are unreliable.", "The lowest plasmon is taken as the first energy at which ε₁ rises through zero with an ε₂ under 2, or under 5 if that zero is sharp. The strongest peak of energy loss can lie far higher. Over 8 eV ε₁ often grazes zero, so the plasmon can be many eV wide, and another zero could have counted. Its energy hasn't been tested against measurement."], "values": {"unscreened_plasma_energy_of_free_electrons_eV": 3.06, "lowest_plasmon_eV": 8.69, "interband_onset_eV": null, "reflectance_percent": {"450 nm": 64, "550 nm": 53, "633 nm": 44, "650 nm": 44}, "permittivity_at_633_nm": {"ε1": 6.5, "ε2": 15}, "dip_in_reflectance": {"wavelength_nm": 650, "reflectance_percent": 44}, "interband_ε2": {"0.5 eV": 35, "0.75 eV": 18, "1 eV": 14, "1.25 eV": 15, "1.5 eV": 22, "2 eV": 16, "3 eV": 8.5, "5 eV": 6.9}, "colour_CIELAB": {"L*": 77, "a*": -3, "b*": -10, "C*": 11}, "sunlight_absorbed_by_an_opaque_piece_percent": 47, "daylight_through_a_10_nm_film_percent": 21, "absorption_of_a_small_sphere_in_water_um2_per_um3": {"400 to 700 nm": 15, "700 to 1350 nm": 6.6}, "mean_interband_ε2_from_800_to_2500_nm": 18}, "structure": {"cell": {"a": 7.434}, "sites": [["Ca", "4a", 0, 0, 0], ["La", "4b", 0.5, 0.5, 0.5], ["Ag", "4c", 0.25, 0.25, 0.25], ["Ge", "4d", 0.75, 0.75, 0.75]], "relaxed_in": "r²SCAN", "starting_structure": "a calculated one from the Alexandria database"}, "ground_state": {"method": "r²SCAN", "program": "dft", "energy_above_hull_meV_per_atom": 65, "magnetic_order": "none"}, "notes_on_the_results": {"notes": ["The mean ε₁ first rises through zero at 1.00 eV, but with an ε₂ of 15 that is too damped to count as a plasmon. The lowest zero that is sharp, or has little loss, is the plasmon at 8.69 eV.", "Up to 8 eV, the mean ε₂ of the transitions between bands has local peaks of 22 at 1.5 eV, 23 at 2.4 eV, 6.9 at 4.2 eV and 7.3 at 5.7 eV. It is already over 1 at 0.3 eV, the lowest energy that is looked at, so no onset is given. A clear window, in which it stays under 1 just above the plasmon, is looked for only where the plasmon lies under 5 eV.", "Between 0.5 and 5 eV, a small sphere of it in water absorbs with its most prominent peak at 3.52 eV, where its cross-section for each volume is 65 μm² per μm³ and ε is −2.0 + 5.3i. The sphere's plasmon needs ε₁ near −3.5 and a small ε₂."]}, "run_times": {"this_property": ["r²SCAN single point with independent-particle optics (4 atoms, 8×8×8 k-mesh, 74 bands, k·p interpolation between the k-points): 30 s on 4 vCPUs (AMD EPYC)."]}}